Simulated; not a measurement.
{"formula": "SrAu2GeSe4", "space_group": "I222", "property": "band gap", "method": {"name": "HSE06, without phonons or spin–orbit coupling, but for the values that name the coupling", "program": "dft", "known_error": "In our tests on 150 semiconductors to which it gave 1 to 4 eV, HSE06 missed the measured gap by 0.3 eV on average, and was up to about 1 eV too narrow in ionic ones."}, "notes": ["The change that spin–orbit coupling makes to the gap is from HSE06 made self-consistent with it.", "Coordinates of k are in the reciprocal axes of the conventional cell."], "structure": {"cell": {"a": 6.666, "b": 7.751, "c": 8.175}, "sites": [["Sr", "2a", 0, 0, 0], ["Au", "4h", 0.5, 0.3103, 0], ["Ge", "2d", 0, 0.5, 0], ["Se", "8k", 0.2009, 0.3219, 0.1726]], "relaxed_in": "r²SCAN+rVV10", "starting_structure": "a calculated one, made by putting other elements into a structure from the Materials Project or the Crystallography Open Database and relaxing it with the learned potential PET-OMat"}, "values": {"band_gap_eV": 1.14, "gap_type": "direct", "valence_top_at": "zone-boundary point k = (0, 0, 1)", "conduction_bottom_at": "zone-boundary point k = (0, 0, 1)", "least_direct_gap_eV": 1.14, "band_gap_with_spin_orbit_eV": 1.11, "least_direct_gap_with_spin_orbit_eV": 1.11}, "ground_state": {"method": "r²SCAN+rVV10", "program": "dft", "energy_above_hull_meV_per_atom": 33, "band_gap_eV": 0.71, "band_gap_with_spin_orbit_eV": 0.69, "magnetic_order": "none"}, "run_times": {"this_property": ["HSE06 single point with band energies, 2 runs (8 atoms, bands at 1 k-point): 21 s (3×3×3 k-mesh) and 35 s (4×4×4 k-mesh) on 16 vCPUs (AMD EPYC).", "HSE06+SOC single point with band energies (8 atoms, 3×3×3 k-mesh, bands at 1 k-point): 3.0 min on 16 vCPUs (AMD EPYC).", "Together these used 63 vCPU-minutes."]}}